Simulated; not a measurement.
{"formula": "C6H12CaO14P2", "space_group": "P-1", "property": "electronic permittivity and Born charges", "method": {"name": "HSE06 perturbation theory, with the ions held, on the structure from r²SCAN+rVV10", "program": "dft", "known_error": "In our tests of HSE06 on 19 crystals without moments, the electronic permittivity was typically 2% from the measured one, and at worst 35% too low, but no tested crystal was molecular or hydrogen-bonded."}, "notes": ["The indices and the reflectance, at normal incidence, hold well below the gap and above the vibrations, and the polarisability is by Clausius and Mossotti's relation. A single permittivity is a mean over directions, and the single index and the reflectance follow from the mean electronic permittivity. The principal indices are listed lowest first, and the birefringence is their spread.", "Tensors have x along a and y in the plane of a and b, and a Born tensor is that of the atom at its site's listed position, with a row for each direction of the field. An element's sites are numbered in the structure's order.", "The structure's stability wasn't tested in HSE06.", "The remaining notes are on the crystal's structure and ground state.", "The gap in r²SCAN+rVV10 is typically 20 to 30% too narrow, by our tests."], "values": {"electronic_permittivity": 2.44, "refractive_index": 1.56, "principal_refractive_indices": [1.469, 1.566, 1.649], "birefringence": 0.18, "reflectance_below_the_gap": 0.048, "electronic_polarisability_Å3_per_formula_unit": 26.1, "electronic_permittivity_tensor": [[2.35, -0.1, -0.14], [-0.1, 2.69, -0.04], [-0.14, -0.04, 2.29]], "born_charges_e": [{"site": "Ca", "mean": 2.51, "tensor": [[2.37, 0.17, -0.08], [0.03, 2.73, 0.05], [0.38, 0.13, 2.42]]}, {"site": "H1", "mean": 0.18, "tensor": [[0.13, 0.02, 0.07], [0.04, 0.24, 0], [0.06, 0.01, 0.17]]}, {"site": "H2", "mean": 0.13, "tensor": [[0.1, 0.03, 0.07], [0.02, 0.17, 0.01], [0.06, 0, 0.13]]}, {"site": "H3", "mean": 0.54, "tensor": [[0.42, -0.06, 0.1], [-0.04, 0.58, -0.22], [0.09, -0.11, 0.62]]}, {"site": "H4", "mean": 0.72, "tensor": [[0.5, -0.42, -0.05], [-0.27, 1.31, 0.15], [0, 0.06, 0.35]]}, {"site": "H5", "mean": 0.7, "tensor": [[1.06, 0.36, 0.23], [0.52, 0.64, 0.24], [0.15, 0.14, 0.4]]}, {"site": "H6", "mean": 0.87, "tensor": [[1.08, -0.4, -0.56], [-0.47, 0.61, 0.4], [-0.63, 0.38, 0.91]]}, {"site": "C1", "mean": 0.39, "tensor": [[0.1, 0.72, -0.22], [0.75, 0.56, -0.82], [-0.33, -0.94, 0.52]]}, {"site": "C2", "mean": -0.21, "tensor": [[-0.16, -0.29, -0.03], [-0.01, -0.25, -0.07], [-0.08, 0.25, -0.24]]}, {"site": "C3", "mean": 1.8, "tensor": [[1.58, -0.24, -0.64], [-0.52, 2.62, 0.17], [-0.69, -0.18, 1.19]]}, {"site": "P", "mean": 3.32, "tensor": [[3.29, 0.09, -0.36], [0.31, 3.3, -0.61], [-0.27, 0.04, 3.35]]}, {"site": "O1", "mean": -1.38, "tensor": [[-1.14, -0.11, 0.85], [-0.55, -1.28, 0.69], [0.91, 0.33, -1.73]]}, {"site": "O2", "mean": -1.5, "tensor": [[-1.34, -0.48, -0.15], [-0.46, -1.67, -0.35], [-0.35, -0.56, -1.47]]}, {"site": "O3", "mean": -1.63, "tensor": [[-1.44, -0.2, -0.01], [-0.21, -2.18, 0.44], [-0.12, 0.45, -1.27]]}, {"site": "O4", "mean": -1.42, "tensor": [[-1.06, 0.44, 0.34], [0.56, -2.2, -0.22], [0.41, -0.09, -1.0]]}, {"site": "O5", "mean": -1.19, "tensor": [[-1.26, 0, 0], [-0.14, -1.35, -0.12], [-0.04, -0.07, -0.97]]}, {"site": "O6", "mean": -1.21, "tensor": [[-1.35, -0.05, 0.7], [0, -1.05, 0.18], [0.85, 0.18, -1.21]]}, {"site": "O7", "mean": -1.36, "tensor": [[-1.69, 0.49, -0.3], [0.43, -1.42, 0.13], [-0.22, 0.05, -0.96]]}]}, "structure": {"cell": {"a": 5.369, "b": 5.566, "c": 11.431, "alpha": 82.79, "beta": 86.62, "gamma": 85.11}, "sites": [["Ca", "1a", 0, 0, 0], ["H", "2i", 0.0229, 0.0551, 0.6044], ["H", "2i", 0.2432, 0.0128, 0.2893], ["H", "2i", 0.2581, 0.185, 0.7655], ["H", "2i", 0.4061, 0.802, 0.8154], ["H", "2i", 0.4495, 0.1596, 0.866], ["H", "2i", 0.4918, 0.7077, 0.4874], ["C", "2i", 0.0042, 0.6893, 0.6681], ["C", "2i", 0.0787, 0.077, 0.339], ["C", "2i", 0.2285, 0.6035, 0.5985], ["P", "2i", 0.2791, 0.4672, 0.1462], ["O", "2i", 0.0987, 0.5001, 0.2642], ["O", "2i", 0.1769, 0.2907, 0.0784], ["O", "2i", 0.2978, 0.7259, 0.0924], ["O", "2i", 0.2903, 0.3841, 0.5988], ["O", "2i", 0.3079, 0.0821, 0.837], ["O", "2i", 0.3481, 0.776, 0.5378], ["O", "2i", 0.4587, 0.6294, 0.8049]], "relaxed_in": "r²SCAN+rVV10", "starting_structure": "a measured one from the Crystallography Open Database"}, "ground_state": {"method": "r²SCAN+rVV10", "program": "dft", "energy_above_hull_meV_per_atom": 133, "magnetic_order": "none"}, "notes_on_the_results": {"notes": ["The remaining notes are on the crystal's structure and ground state.", "Its volume ends 7% smaller than in the measured structure from which it began. The calculation leaves out thermal and zero-point expansion."]}, "run_times": {"this_property": ["HSE06 single point (35 atoms, 8 k-points): 21 s on 16 vCPUs (Intel Xeon).", "HSE06 DFPT permittivity and Born charges with their ground state (35 atoms, 8 k-points, further k-points of its own for the field's response): 68 s on 16 vCPUs (AMD EPYC).", "Together these used 24 vCPU-minutes."]}}